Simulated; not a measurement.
{"formula": "Rb3ZnBr5", "space_group": "Pnma", "property": "large polarons", "method": {"name": "r²SCAN+rVV10, by Fröhlich's model and Feynman's solution of it, from the band masses, the Born charges and the vibrations at Γ, with the response to a field in r²SCAN", "program": "dft", "known_error": "In our tests on six simple semiconductors and halides, the electrons' coupling lay within 20% of the value that follows from measurements in five (listed by Devreese, arXiv:cond-mat/0004497) and was half of it in CuCl (whose measured phonon we took from memory), and holes, edges of d or f bands and compounds of Pb, Bi or Po weren't tested."}, "notes": ["Spin–orbit coupling is left out. Where an edge is made of the levels of Br, other than s levels, it can change that carrier's mass severalfold, and the other values change with the mass.", "Masses are in electron masses, at the polar phonons' energy from each band edge, and α is the Fröhlich coupling. The model leaves out short-range forces, which can trap a carrier whatever its α.", "The remaining notes are on the crystal's structure and ground state.", "The gap of a halide in r²SCAN+rVV10 is typically 25 to 35% too narrow, by our tests."], "values": {"electron_frohlich_coupling": 3.72, "electron_polaron_binding_meV": 55, "electron_polaron_mass_m_e": 0.87, "hole_frohlich_coupling": 9.63, "hole_polaron_binding_meV": null, "hole_polaron_mass_m_e": null, "mean_longitudinal_polar_phonon_meV": 14}, "structure": {"cell": {"a": 8.946, "b": 10.442, "c": 13.182}, "sites": [["Rb", "4c", 0.0844, 0.25, 0.0473], ["Rb", "8d", 0.0825, 0.0168, 0.3281], ["Zn", "4c", 0.1898, 0.25, 0.607], ["Br", "4c", 0.1339, 0.25, 0.7849], ["Br", "4c", 0.3299, 0.25, 0.2658], ["Br", "4c", 0.4614, 0.25, 0.9904], ["Br", "8d", 0.1874, 0.5547, 0.0632]], "relaxed_in": "r²SCAN+rVV10", "starting_structure": "a calculated one from the Materials Project"}, "ground_state": {"method": "r²SCAN+rVV10", "program": "dft", "energy_above_hull_meV_per_atom": 0, "magnetic_order": "none"}, "notes_on_the_results": {"notes": ["ε∞ is 2.80 and ε₀ is 6.05, and 1/ε∞ − 1/ε₀, as a mean over directions, is 0.191. The longitudinal polar modes that screen most lie between 8 and 29 meV. One mean stands for them only roughly.", "Electrons, at Γ: the conductivity mass is 0.37, and α uses ⟨√m⟩² = 0.37. Summed over the polar modes, α is 3.72, and with a mean phonon of 14 meV the length √(ħ/2mω) is 27.0 Å. The polaron is bound by 55.4 meV, and its mass is 0.87.", "Holes, at Γ: the conductivity mass is 2.1, and α uses ⟨√m⟩² = 2.5. Summed over the polar modes, α is 9.63, and with a mean phonon of 14 meV the length √(ħ/2mω) is 10.3 Å. The polaron is bound by 180 meV, and its mass is 310. With the band's anisotropy, the coupling adds to the polaron's mass, to first order, as α = 13.13 would in a round band. By direction and band, the masses run from about 0.76 to 5.8 or more, so one mass stands for them only roughly. The polaron's binding and mass count as no value, since so strongly coupled a carrier may well trap itself and hop, which a large polaron's model doesn't describe.", "Each band within 0.12 eV of an edge is calculated out to 0.4 Å⁻¹ from it, and interpolated smoothly between the calculated directions. The conductivity mass is from the carriers' mean squared speed in those bands, by Boltzmann's weights. Their kT is set to two fifths of the phonons' energy, so that a parabolic band's current would be carried at that energy.", "For the coupling and the range of masses, a band is taken as a parabola in each direction, which understates α and the polaron's mass where it flattens further out. Where it doesn't reach the phonons' energy, the parabola is fitted where it comes nearest to that, and is rough. In the coupling, a split-off band counts by its Boltzmann factor at 300 K, or is left out if it's over 0.04 eV away and flat in some direction. A polaron's mass is the conductivity mass times the factor that Feynman's whole solution gives for the ellipsoid that best fits its band."]}, "run_times": {"this_property": ["r²SCAN+rVV10 finite-difference Γ-point phonons with their ground state (36 atoms, 8 k-points): 2.2 min on 16 vCPUs (AMD EPYC).", "r²SCAN DFPT permittivity and Born charges with their ground state (36 atoms, 8 k-points, further k-points of its own for the field's response): 42 s on 16 vCPUs (AMD EPYC).", "r²SCAN+rVV10 single point with band energies (36 atoms, 8 k-points, bands at 56 k-points): 77 s on 16 vCPUs (Intel Xeon).", "Together these used 68 vCPU-minutes."]}}